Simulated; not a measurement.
{"formula": "Bi2O3", "space_group": "P2_1/c", "property": "sound speeds, the Debye temperature, and rough estimates of the thermal conductivity", "method": {"name": "Christoffel's equation for sound, starting from the crystal as relaxed in revPBE+D3", "program": "dft", "run_in": "revPBE+D3", "by_quantity": ["Debye temperature, longitudinal speed of sound, transverse speed of sound: revPBE+D3, from the elastic constants"], "in_general": "The elastic constants, from strained cells in the ground state's own method, give the speeds and the Debye temperature. Cahill's model gives the conductivity of a glass, and Slack's formula a rough one for the crystal, with no scattering calculated and the anharmonicity guessed from Poisson's ratio. In our test on 51 measured crystals, with r²SCAN's elastic constants, Slack's was typically off by a factor of 2.6, either way. The ground state's own program gives the stresses. Our own scripts fit the elastic constants to them, and apply the published formulas."}, "structure": {"cell": {"a": 5.878, "b": 8.074, "c": 7.46, "beta": 112.3}, "sites": [["Bi", "4e", 0.0218, 0.1891, 0.3673], ["Bi", "4e", 0.4604, 0.5455, 0.7241], ["O", "4e", 0.23, 0.5336, 0.9853], ["O", "4e", 0.2631, 0.5514, 0.3763], ["O", "4e", 0.2771, 0.2047, 0.2066]], "relaxed_in": "revPBE+D3", "starting_structure": "a measured one from the Crystallography Open Database"}, "values": {"longitudinal_sound_speed_of_a_polycrystal_in_km/s": 3.43, "shear_sound_speed_of_a_polycrystal_in_km/s": 1.87, "Debye_mean_of_the_sound_speeds_in_km/s": 2.06, "highest_sound_speed_in_any_direction_in_km/s": 4.03, "lowest_sound_speed_in_any_direction_in_km/s": 1.41, "acoustic_impedance_of_a_polycrystal_in_MRayl": 32.4, "Debye_temperature_from_the_elastic_constants_in_K": 241, "least_lattice_thermal_conductivity_at_300_K_by_Cahill's_model_in_W/(m_K)": 0.59, "lattice_thermal_conductivity_at_300_K_by_Slack's_formula_in_W/(m_K)": 1.6}, "notes_on_the_results": {"notes": ["Sound, from the elastic constants by the DFT code's revPBE+D3: in a polycrystal 3.43 km/s lengthwise and 1.87 in shear, from a bulk modulus of 67.0 GPa, a shear modulus of 33.0 GPa and a density of 9.45 g/cm³. Its acoustic impedance is 32.4 MRayl.", "The three waves' speeds in km/s are 3.45, 2.21 and 1.89 along a; 3.00, 2.30 and 1.68 along b; 3.67, 1.89 and 1.68 along c. Over all directions they range from 1.41 to 4.03.", "Debye temperature: 241 K, from a mean speed of 2.06 km/s, which is over the single crystal's directions and weights the slowest waves most.", "Cahill's model gives 0.59 W/(m K) at 300 K for the conductivity that its lattice would have as a glass, which is roughly the least that it could have.", "Slack's formula gives 1.6 W/(m K) at 300 K, for 20 atoms in the primitive cell and a Grüneisen parameter of 1.70, which is only guessed from Poisson's ratio, 0.29. No scattering of phonons was calculated."]}, "run_times": {"this_calculation": ["revPBE+D3 relaxation in a fixed cell for the elastic constants, 9 runs (20 atoms, 60 k-points): from 8 s (3 steps) to 32 s (7 steps) on 16 vCPUs (AMD EPYC), summing to 3.0 min."]}}